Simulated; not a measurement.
{"material": "ScNi₂ on CdTe(001)", "family": "metallic compounds on III–V and II–VI semiconductors", "design": {"semiconductor": "CdTe", "face": "(001)", "contact": "ScNi2"}, "name": "ScNi₂ on CdTe(001)", "semiconductor": "CdTe", "semiconductor_face": "(001)", "contact": "ScNi2", "contact_structure": "relaxed from COD 1522484", "contact_space_group": "Fd-3m", "spin": "none, so any magnetic order is left out", "terminating_element": null, "segregated_element": null, "method": "Periodic cells of alternating semiconductor and contact, each with two interfaces and its own orientation of the contact, which takes the strain. The learned potential PET-MAD chose each cell's endings and arrangement. Our DFT code then relaxed all but the semiconductor's middle in r²SCAN (PAW, 480 eV). A barrier joins r²SCAN's Fermi level to the bulk's HSE06 band edges through the electrostatic potential in that middle, with spin–orbit coupling in the valence edge. It and the interface energy are means of the cell's two interfaces. The interface energy is against the bulk semiconductor and the strained contact, whose strain energy is the learned potential's, at the chemical potentials given, which are in the middle of any range that is left free, and against the pure element for any added atoms. That with no reservoir has each cell at the potentials that favour it least, of those that the two crystals allow. A relaxation has settled once its forces are under 0.12 eV/Å and the next step promises under 0.03 eV, or once they are under 0.35 eV/Å and two steps have gained under 0.03 eV.", "check_against_measurements": {"summary": "This method failed its comparison with measurements on such contacts. Against 47 published barriers of cleanly laid contacts on III–V crystals, nearly all pure metals and two on an antimony-covered face, it was 0.30 eV off (root mean square), and 0.19 eV too low on average. The difference between two contacts on one crystal was 0.22 eV off, which is worse than the 0.17 eV of predicting none, though the difference between two semiconductors under one metal did beat that. These compounds, the ordered alloys and interface energies are unchecked. So these values are this method's, and aren't known to be a real contact's.", "properties": {}}, "notes": ["every interface is clean and at 0 K; the search lets the outer 3 to 4 Å of each crystal mix, which for a reactive metal can take up most or all of the contact, as that may be only 11 Å thick", "the search is short and can miss the lowest arrangement, and the barriers have no image lowering or band bending", "the k-mesh is shifted to leave out the zone's centre, so states at a band's very edge aren't sampled; a negative barrier means that the Fermi level lies in the band, and its size is rough", "VASP supplied the band edges' small steps from the k-mesh to the true extrema, and the spin–orbit shift", "the comparison with measurements above has no II–VI crystal; in a separate one, electron barriers on ZnS, ZnTe and CdTe were nearly 0.4 eV too low"], "caution": "Some of these results are doubtful; see the notes after them.", "electron_barrier_eV": 0.37, "hole_barrier_eV": 0.88, "hse06_band_gap_eV": 1.24, "interface_energy_J_per_m2": 0.34, "interface_energy_with_no_reservoir_J_per_m2": 0.8, "values_are": "means over the cells", "cells_without_a_result": 0, "barrier_standard_error_eV": 0.26, "barrier_standard_error_is": "from the difference between a cell's two interfaces", "chemical_potentials_against_the_elements_eV": {"Cd": -0.57, "Te": -0.57, "Sc": -0.75, "Ni": -0.38}, "cells": [{"contact_face": "(100)", "contact_strains_percent": [-4.2, -4.2], "area_angstrom2": 43.0, "formula": "Cd14Ni32Sc17Te17", "electron_barrier_eV": 0.37, "hole_barrier_eV": 0.88, "interface_energy_J_per_m2": 0.34, "rough_electron_barriers_at_the_semiconductors_upper_and_lower_faces_from_the_field_in_its_middle_eV": [0.62, 0.11], "k_mesh": [4, 4, 1], "largest_force_eV_per_angstrom": 0.061, "relaxation_settled": true, "thickest_mixed_layer_angstrom": 2.4, "contact_atoms": 49, "contact_atoms_over_3.6_angstrom_from_the_semiconductors": 32, "structure_from_the_learned_potential": {"lattice_angstrom": [[4.639, 4.639, 0.0], [-4.639, 4.639, 0.0], [3.731, -0.367, 39.769]], "species": ["Ni", "Ni", "Ni", "Ni", "Sc", "Sc", "Ni", "Ni", "Ni", "Ni", "Cd", "Sc", "Te", "Te", "Cd", "Te", "Te", "Cd", "Cd", "Te", "Te", "Cd", "Cd", "Te", "Te", "Cd", "Cd", "Te", "Te", "Cd", "Cd", "Te", "Te", "Cd", "Cd", "Te", "Te", "Cd", "Sc", "Te", "Cd", "Te", "Te", "Sc", "Ni", "Ni", "Ni", "Ni", "Sc", "Sc", "Ni", "Ni", "Ni", "Ni", "Sc", "Sc", "Ni", "Ni", "Ni", "Ni", "Sc", "Sc", "Ni", "Ni", "Ni", "Ni", "Sc", "Sc", "Ni", "Ni", "Ni", "Ni", "Sc", "Sc", "Ni", "Ni", "Ni", "Ni", "Sc", "Sc"], "cartesian_positions_angstrom": [[-2.55, 6.784, -14.791], [-0.226, 6.775, -14.721], [2.073, 6.774, -14.701], [-0.239, 2.136, -14.636], [-3.759, 4.556, -13.653], [0.874, 4.351, -13.613], [-1.393, 7.921, -13.022], [-1.399, 5.638, -13.025], [3.231, 5.627, -12.896], [-1.411, 3.282, -12.906], [0.798, 6.789, -11.924], [0.166, 2.1, -11.188], [-2.325, 4.629, -10.93], [2.285, 4.283, -10.91], [-0.089, 4.709, -8.902], [-0.031, 2.069, -8.199], [0.007, 7.301, -8.23], [-2.412, 2.305, -6.53], [2.379, 2.316, -6.555], [-2.32, 4.639, -4.92], [2.32, 4.639, -4.92], [4.639, 4.639, -3.28], [0.0, 4.639, -3.28], [0.0, 2.32, -1.64], [0.0, 6.959, -1.64], [2.32, 6.959, 0.0], [2.32, 2.32, 0.0], [-2.32, 4.639, 1.64], [2.32, 4.639, 1.64], [4.639, 4.639, 3.28], [0.0, 4.639, 3.28], [0.0, 2.32, 4.92], [0.0, 6.959, 4.92], [2.36, 6.949, 6.569], [2.286, 2.305, 6.568], [2.195, 4.635, 8.207], [-2.233, 4.632, 8.215], [-0.027, 8.388, 9.666], [-0.018, 4.807, 10.062], [-0.002, 2.129, 10.368], [-0.01, 7.47, 12.315], [-2.021, 5.012, 12.447], [1.991, 5.026, 12.445], [-0.017, 1.828, 13.132], [-3.507, 4.223, 14.388], [3.472, 4.221, 14.388], [1.121, 3.9, 14.499], [-1.152, 3.896, 14.502], [-2.076, 6.435, 15.021], [2.045, 6.437, 15.022], [-0.017, 7.596, 16.138], [-0.014, 0.632, 16.185], [-0.012, 2.873, 16.238], [-0.017, 5.206, 16.241], [2.31, 4.097, 16.98], [-2.34, 4.097, 16.982], [1.15, 6.435, 17.925], [1.15, 1.75, 17.983], [-1.183, 1.752, 17.977], [-1.184, 6.434, 17.931], [-0.016, 8.733, 18.808], [-0.015, 4.082, 18.812], [-2.338, 2.932, 19.729], [2.308, 2.934, 19.737], [2.277, 5.25, 19.731], [-2.309, 5.248, 19.741], [-0.013, 1.768, 20.617], [-0.018, 6.412, 20.62], [-1.178, 4.078, 21.522], [3.458, 4.105, 21.51], [1.14, 4.097, 21.517], [-3.498, 4.084, 21.508], [-2.337, 6.409, 22.432], [2.313, 6.411, 22.431], [-0.038, 5.244, 23.302], [0.003, 0.607, 23.292], [0.005, 2.935, 23.301], [-0.043, 7.576, 23.296], [2.314, 4.091, 24.234], [-2.339, 4.091, 24.238]]}, "structure_relaxed_in_r2scan": {"lattice_angstrom": [[4.639, 4.639, 0.0], [-4.639, 4.639, 0.0], [3.742, -0.364, 39.819]], "species": ["Ni", "Ni", "Ni", "Ni", "Sc", "Sc", "Ni", "Ni", "Ni", "Ni", "Cd", "Sc", "Te", "Te", "Cd", "Te", "Te", "Cd", "Cd", "Te", "Te", "Cd", "Cd", "Te", "Te", "Cd", "Cd", "Te", "Te", "Cd", "Cd", "Te", "Te", "Cd", "Cd", "Te", "Te", "Cd", "Sc", "Te", "Cd", "Te", "Te", "Sc", "Ni", "Ni", "Ni", "Ni", "Sc", "Sc", "Ni", "Ni", "Ni", "Ni", "Sc", "Sc", "Ni", "Ni", "Ni", "Ni", "Sc", "Sc", "Ni", "Ni", "Ni", "Ni", "Sc", "Sc", "Ni", "Ni", "Ni", "Ni", "Sc", "Sc", "Ni", "Ni", "Ni", "Ni", "Sc", "Sc"], "cartesian_positions_angstrom": [[-2.563, 6.784, -14.797], [-0.224, 6.772, -14.728], [2.067, 6.771, -14.749], [-0.243, 2.135, -14.651], [-3.756, 4.522, -13.644], [0.866, 4.379, -13.589], [-1.382, 7.921, -13.025], [-1.397, 5.638, -13.028], [3.214, 5.62, -12.942], [-1.439, 3.283, -12.944], [0.777, 6.787, -11.849], [0.089, 2.093, -11.188], [-2.326, 4.645, -10.928], [2.284, 4.264, -10.901], [-0.078, 4.722, -8.938], [-0.02, 2.07, -8.196], [0.023, 7.315, -8.22], [-2.4, 2.305, -6.54], [2.389, 2.316, -6.568], [-2.32, 4.639, -4.92], [2.32, 4.639, -4.92], [4.639, 4.639, -3.28], [0.0, 4.639, -3.28], [0.0, 2.32, -1.64], [0.0, 6.959, -1.64], [2.32, 6.959, 0.0], [2.32, 2.32, 0.0], [-2.32, 4.639, 1.64], [2.32, 4.639, 1.64], [4.639, 4.639, 3.28], [0.0, 4.639, 3.28], [0.0, 2.32, 4.92], [0.0, 6.959, 4.92], [2.355, 6.955, 6.564], [2.285, 2.315, 6.564], [2.202, 4.644, 8.198], [-2.228, 4.642, 8.2], [-0.018, 8.394, 9.723], [-0.014, 4.801, 10.059], [-0.006, 2.138, 10.347], [-0.02, 7.42, 12.387], [-2.059, 5.035, 12.411], [2.027, 5.041, 12.41], [-0.019, 1.89, 13.111], [-3.503, 4.202, 14.385], [3.468, 4.203, 14.387], [1.128, 3.925, 14.469], [-1.161, 3.922, 14.471], [-2.075, 6.425, 14.993], [2.039, 6.426, 14.994], [-0.019, 7.586, 16.115], [-0.018, 0.626, 16.174], [-0.017, 2.863, 16.184], [-0.018, 5.192, 16.223], [2.312, 4.087, 16.967], [-2.349, 4.088, 16.968], [1.147, 6.43, 17.916], [1.152, 1.759, 17.964], [-1.184, 1.761, 17.96], [-1.179, 6.427, 17.921], [-0.019, 8.737, 18.819], [-0.019, 4.084, 18.815], [-2.345, 2.923, 19.732], [2.309, 2.925, 19.736], [2.283, 5.248, 19.722], [-2.319, 5.246, 19.733], [-0.016, 1.77, 20.629], [-0.012, 6.409, 20.644], [-1.171, 4.081, 21.521], [3.465, 4.103, 21.509], [1.147, 4.097, 21.524], [-3.49, 4.087, 21.52], [-2.343, 6.411, 22.46], [2.31, 6.412, 22.478], [-0.039, 5.244, 23.318], [-0.006, 0.605, 23.303], [-0.001, 2.938, 23.311], [-0.047, 7.573, 23.311], [2.323, 4.089, 24.292], [-2.338, 4.094, 24.294]]}}], "notes_on_the_results": {"notes": ["in cell 1 the two interfaces together are rich in the semiconductor's anions, as the search could choose among a face's endings and add atoms; a real contact with fewer to draw on could have another barrier", "at electron barriers under 0.12 eV the Fermi level is inside r²SCAN's own conduction band, whose electrons may hold the barrier up", "in its cell the two crystals have mixed, so the interface isn't abrupt: the barrier there is that of the mixed layer found, and not of the contact's own crystal and face, and the interface energy includes the heat of that reaction, as far as this thin cell and short search let it go", "the search could add or remove atoms at the chemical potentials given, as if from a reservoir, and the interface energy includes what that gained; had the two crystals been their only source, with pure elements left over, the same cells would give 0.80 J/m², or less if those elements reacted in turn", "the calculated gap is 0.2 to 0.4 eV narrower than the measured one"]}, "run_times": ["structure search with the learned potential PET-MAD (80 atoms): 327 s on 16 vCPUs (Intel Xeon).", "r²SCAN relaxation in our DFT code (80 atoms): 89 s on 16 vCPUs (AMD EPYC).", "r²SCAN single point in our DFT code (80 atoms): 368 s on 16 vCPUs (AMD EPYC)."]}